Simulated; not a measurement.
{"formula": "C14H14F3NO3", "space_group": "P-1", "property": "electric field gradients and quadrupole couplings", "method": {"name": "r²SCAN+rVV10", "program": "dft", "known_error": "In our tests on 74 crystals, 83 quadrupole couplings of various elements lay typically 10% from the measured ones, and within 25% four times in five, though small ones can be far off."}, "notes": ["The gradients are for atoms at rest. Vzz is the tensor's principal value of largest size. A coupling is the size of eQVzz/h, for the isotope's tabulated quadrupole moment Q (Stone, IAEA, INDC(NDS)-0833, 2021). A site's number counts its element's sites in the structure's order.", "Our tests had no ²H, and no ¹⁴N in a molecule. Where water or a CH₃, NH₃ or NH₄ group turns, a measured coupling is an average, and can be far smaller.", "The remaining notes are on the crystal's structure and ground state.", "In a crystal of molecules, the gap in r²SCAN+rVV10 was typically 35 to 45% narrower than by G₀W₀ in our tests."], "caution": "Some of these results are doubtful; see the notes after them.", "values": {"sites": {"C1": {"Vzz_1e21_V_per_m2": 3.45, "asymmetry": 0.08}, "C2": {"Vzz_1e21_V_per_m2": 2.17, "asymmetry": 0.3}, "C3": {"Vzz_1e21_V_per_m2": -3.77, "asymmetry": 0.11}, "C4": {"Vzz_1e21_V_per_m2": 4.74, "asymmetry": 0.1}, "C5": {"Vzz_1e21_V_per_m2": 2.16, "asymmetry": 0.32}, "C6": {"Vzz_1e21_V_per_m2": 2.49, "asymmetry": 0.31}, "C7": {"Vzz_1e21_V_per_m2": 3.59, "asymmetry": 0.17}, "C8": {"Vzz_1e21_V_per_m2": 3.19, "asymmetry": 0.13}, "C9": {"Vzz_1e21_V_per_m2": 1.76, "asymmetry": 0.86}, "C10": {"Vzz_1e21_V_per_m2": -4.79, "asymmetry": 0.02}, "C11": {"Vzz_1e21_V_per_m2": 4.61, "asymmetry": 0.48}, "C12": {"Vzz_1e21_V_per_m2": 2.98, "asymmetry": 0.33}, "C13": {"Vzz_1e21_V_per_m2": 1.21, "asymmetry": 0.71}, "C14": {"Vzz_1e21_V_per_m2": 3.42, "asymmetry": 0.25}, "H1": {"Vzz_1e21_V_per_m2": 2.87, "asymmetry": 0.05, "isotope": "2H", "quadrupole_coupling_size_MHz": 0.198, "highest_NQR_line_MHz": 0.151}, "H2": {"Vzz_1e21_V_per_m2": 2.7, "asymmetry": 0.08, "isotope": "2H", "quadrupole_coupling_size_MHz": 0.186, "highest_NQR_line_MHz": 0.144}, "H3": {"Vzz_1e21_V_per_m2": 2.79, "asymmetry": 0.09, "isotope": "2H", "quadrupole_coupling_size_MHz": 0.193, "highest_NQR_line_MHz": 0.149}, "H4": {"Vzz_1e21_V_per_m2": 2.9, "asymmetry": 0.07, "isotope": "2H", "quadrupole_coupling_size_MHz": 0.2, "highest_NQR_line_MHz": 0.154}, "H5": {"Vzz_1e21_V_per_m2": 2.79, "asymmetry": 0.09, "isotope": "2H", "quadrupole_coupling_size_MHz": 0.193, "highest_NQR_line_MHz": 0.149}, "H6": {"Vzz_1e21_V_per_m2": 2.87, "asymmetry": 0.06, "isotope": "2H", "quadrupole_coupling_size_MHz": 0.198, "highest_NQR_line_MHz": 0.152}, "H7": {"Vzz_1e21_V_per_m2": 2.68, "asymmetry": 0.08, "isotope": "2H", "quadrupole_coupling_size_MHz": 0.185, "highest_NQR_line_MHz": 0.142}, "H8": {"Vzz_1e21_V_per_m2": 2.73, "asymmetry": 0.05, "isotope": "2H", "quadrupole_coupling_size_MHz": 0.189, "highest_NQR_line_MHz": 0.144}, "H9": {"Vzz_1e21_V_per_m2": 2.88, "asymmetry": 0.06, "isotope": "2H", "quadrupole_coupling_size_MHz": 0.199, "highest_NQR_line_MHz": 0.152}, "H10": {"Vzz_1e21_V_per_m2": 2.72, "asymmetry": 0.06, "isotope": "2H", "quadrupole_coupling_size_MHz": 0.188, "highest_NQR_line_MHz": 0.144}, "H11": {"Vzz_1e21_V_per_m2": 2.7, "asymmetry": 0.01, "isotope": "2H", "quadrupole_coupling_size_MHz": 0.186, "highest_NQR_line_MHz": 0.14}, "H12": {"Vzz_1e21_V_per_m2": 2.12, "asymmetry": 0.17, "isotope": "2H", "quadrupole_coupling_size_MHz": 0.146, "highest_NQR_line_MHz": 0.116}, "H13": {"Vzz_1e21_V_per_m2": 2.71, "asymmetry": 0.06, "isotope": "2H", "quadrupole_coupling_size_MHz": 0.187, "highest_NQR_line_MHz": 0.143}, "H14": {"Vzz_1e21_V_per_m2": 2.73, "asymmetry": 0.03, "isotope": "2H", "quadrupole_coupling_size_MHz": 0.189, "highest_NQR_line_MHz": 0.143}, "O1": {"Vzz_1e21_V_per_m2": 16.8, "asymmetry": 0.62, "isotope": "17O", "quadrupole_coupling_size_MHz": 10.4, "highest_NQR_line_MHz": 2.93}, "O2": {"Vzz_1e21_V_per_m2": -14.0, "asymmetry": 0.24, "isotope": "17O", "quadrupole_coupling_size_MHz": 8.67, "highest_NQR_line_MHz": 2.57}, "O3": {"Vzz_1e21_V_per_m2": -11.7, "asymmetry": 0.58, "isotope": "17O", "quadrupole_coupling_size_MHz": 7.23, "highest_NQR_line_MHz": 2.05}, "N": {"Vzz_1e21_V_per_m2": 2.82, "asymmetry": 0.45, "Vzz_axis": "at 82° to the line to its nearest atom, an H", "isotope": "14N", "quadrupole_coupling_size_MHz": 1.39, "highest_NQR_line_MHz": 1.2}, "F1": {"Vzz_1e21_V_per_m2": 26.8, "asymmetry": 0.04}, "F2": {"Vzz_1e21_V_per_m2": 26.9, "asymmetry": 0.05}, "F3": {"Vzz_1e21_V_per_m2": 27.1, "asymmetry": 0.04}}}, "structure": {"cell": {"a": 7.663, "b": 9.74, "c": 9.948, "alpha": 117.91, "beta": 88.4, "gamma": 105.01}, "sites": [["C", "2i", -0.0004, 0.2384, 0.2707], ["C", "2i", 0.0487, 0.7966, 0.877], ["C", "2i", 0.0344, 0.3143, 0.0726], ["C", "2i", 0.1486, 0.8446, 0.1666], ["C", "2i", 0.1304, 0.381, 0.3723], ["C", "2i", 0.168, 0.4563, 0.1705], ["C", "2i", 0.1662, 0.4036, 0.5233], ["C", "2i", 0.2153, 0.4893, 0.3174], ["C", "2i", 0.2863, 0.5254, 0.6433], ["C", "2i", 0.2938, 0.0742, 0.6032], ["C", "2i", 0.305, 0.5218, 0.7833], ["C", "2i", 0.3903, 0.1418, 0.7662], ["C", "2i", 0.4207, 0.6785, 0.6615], ["C", "2i", 0.4918, 0.2374, 0.1722], ["H", "2i", 0.0692, 0.8464, 0.6905], ["H", "2i", 0.1078, 0.9548, 0.2001], ["H", "2i", 0.0849, 0.3069, 0.5434], ["H", "2i", 0.1514, 0.9079, 0.9491], ["H", "2i", 0.1691, 0.8307, 0.2665], ["H", "2i", 0.2346, 0.5395, 0.1293], ["H", "2i", 0.2745, 0.8507, 0.1127], ["H", "2i", 0.2309, 0.4279, 0.8096], ["H", "2i", 0.319, 0.6002, 0.389], ["H", "2i", 0.3442, 0.2132, 0.1609], ["H", "2i", 0.355, 0.7566, 0.6437], ["H", "2i", 0.4659, 0.6668, 0.9925], ["H", "2i", 0.475, 0.8762, 0.8981], ["H", "2i", 0.4781, 0.3479, 0.4196], ["O", "2i", -0.0068, 0.2953, 0.933], ["O", "2i", 0.3735, 0.0448, 0.8161], ["O", "2i", 0.4688, 0.2906, 0.8292], ["N", "2i", 0.4271, 0.6475, 0.8833], ["F", "2i", 0.1381, 0.1186, 0.6154], ["F", "2i", 0.2464, 0.9115, 0.5232], ["F", "2i", 0.3937, 0.1294, 0.5164]], "relaxed_in": "r²SCAN+rVV10", "starting_structure": "a measured one from the Crystallography Open Database"}, "ground_state": {"method": "r²SCAN+rVV10", "program": "dft", "energy_above_hull_meV_per_atom": 262, "magnetic_order": "none"}, "notes_on_the_results": {"notes": ["By Löwdin's projections, N's p orbital along the axis of Vzz holds 1.19 electrons, and the two across it 1.37 each on average. These counts move charge from anions to cations, so they compare only between sites with like neighbours, and to about 0.03 electron. In our tests an imbalance of under 0.2 electron followed the gradient poorly.", "Where the asymmetry is near 1, Vzz's sign and axis say little.", "The remaining notes are on the crystal's structure and ground state.", "Its volume ends 9% smaller than in the measured structure from which it began. The calculation leaves out thermal and zero-point expansion."]}, "run_times": {"this_property": ["r²SCAN+rVV10 single point with electric field gradients (70 atoms, 64 k-points): 27 s on 16 vCPUs (Intel Xeon).", "r²SCAN+rVV10 single point (70 atoms, 64 k-points): 47 s on 16 vCPUs (Intel Xeon).", "Together these used 20 vCPU-minutes."]}}